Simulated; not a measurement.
{"formula": "Sr2Ag3AuZn4", "space_group": "P-4m2", "property": "electric field gradients and quadrupole couplings", "method": {"name": "r²SCAN", "program": "dft", "known_error": "These runs use's own PAW data, which differ from the ground state's."}, "notes": ["The gradients are for atoms at rest. Vzz is the tensor's principal value of largest size. A coupling is the size of eQVzz/h, for the isotope's tabulated quadrupole moment Q (Stone, IAEA, INDC(NDS)-0833, 2021). A site's number counts its element's sites in the structure's order.", "Spin–orbit coupling is left out, which can move the gradients at and beside Au. In our tests it moved some heavy elements' by next to nothing, and Bi's in Bi₂Se₃ by over half."], "caution": "Some of these results are doubtful; see the notes after them.", "structure": {"cell": {"a": 4.637, "c": 10.047}, "sites": [["Sr", "2g", 0, 0.5, 0.2456], ["Ag", "1a", 0, 0, 0], ["Ag", "2g", 0, 0.5, 0.6235], ["Au", "1b", 0.5, 0.5, 0], ["Zn", "1c", 0.5, 0.5, 0.5], ["Zn", "1d", 0, 0, 0.5], ["Zn", "2g", 0, 0.5, 0.8799]], "relaxed_in": "r²SCAN", "starting_structure": "a calculated one from the Alexandria database"}, "values": {"sites": {"Sr": {"Vzz_1e21_V_per_m2": 0.4, "asymmetry": 0.87, "isotope": "87Sr", "quadrupole_coupling_size_MHz": 2.95, "highest_NQR_line_MHz": 0.461}, "Ag1": {"Vzz_1e21_V_per_m2": 8.03, "asymmetry": 0.0}, "Ag2": {"Vzz_1e21_V_per_m2": -2.11, "asymmetry": 0.06}, "Au": {"Vzz_1e21_V_per_m2": 19.6, "asymmetry": 0.0, "Vzz_axis": "along c", "isotope": "197Au", "quadrupole_coupling_size_MHz": 259, "highest_NQR_line_MHz": 129}, "Zn1": {"Vzz_1e21_V_per_m2": 2.91, "asymmetry": 0.0, "isotope": "67Zn", "quadrupole_coupling_size_MHz": 8.58, "highest_NQR_line_MHz": 2.57}, "Zn2": {"Vzz_1e21_V_per_m2": 2.9, "asymmetry": 0.0, "isotope": "67Zn", "quadrupole_coupling_size_MHz": 8.55, "highest_NQR_line_MHz": 2.56}, "Zn3": {"Vzz_1e21_V_per_m2": 1.67, "asymmetry": 0.22, "isotope": "67Zn", "quadrupole_coupling_size_MHz": 4.93, "highest_NQR_line_MHz": 1.46}}}, "ground_state": {"method": "r²SCAN", "program": "dft", "energy_above_hull_meV_per_atom": 50, "magnetic_order": "none"}, "notes_on_the_results": {"notes": ["By Löwdin's projections in the DFT code, Au's d orbitals hold 9.76 electrons, and dxy + dx²−y² − (dxz + dyz)/2 − dz² is 0.00, with z along the axis of Vzz. These counts move charge from anions to cations, so they compare only between sites with like neighbours, and to about 0.03 electron. A positive imbalance makes Vzz more positive, but uneven p orbitals, which aren't counted, often outweigh it.", "The gradient at Au is less sure than the known error says. Those of linear gold(I) were 11 to 38% too small, and those of square-planar gold(III) up to 1.9 mm/s off, most of all where the measured one is near zero.", "At Sr, Ag1, Ag2, Zn1, Zn2 and Zn3, a coarser mesh of k-points may change the gradient by up to a quarter, or by 0.04 × 10²¹ V/m² where it is small.", "Where the asymmetry is near 1, Vzz's sign and axis say little."]}, "run_times": {"this_property": ["r²SCAN single point with electric field gradients (10 atoms, 1,800 k-points): 57 s on 4 vCPUs (Intel Xeon).", "r²SCAN single point with electric field gradients on a coarser k-mesh as a check (10 atoms, 968 k-points): 2.1 min on 4 vCPUs (Intel Xeon).", "r²SCAN single point (10 atoms, 432 k-points): 48 s on 4 vCPUs (AMD EPYC).", "Together these used 15 vCPU-minutes."]}}